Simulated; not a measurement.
{"formula": "YAgCr2O8", "space_group": "I-4", "property": "Pockels effect", "method": {"name": "r²SCAN perturbation theory for χ⁽²⁾, the Raman tensors, the Born charges and the vibrations at Γ, in a clamped cell at 0 K and at low optical frequency", "program": "The DFT code, with our own scripts for combining those by Veithen, Gonze and Ghosez's formula", "known_error": "In our tests on three crystals whose gaps in r²SCAN are under 1.5 eV, CdSe's r was 0.9 times the measured one, GaAs's 1.4 times, and CuCl's had the wrong sign."}, "notes": ["r is in Voigt's notation, with x, y and z along a, b and c. Symmetry gives the entries that aren't listed, and all change sign in the inverted crystal.", "Each largest value is over all polarisations of the light and directions of the field. The field's sense, which isn't given, is the one that makes r positive, and its parts' signs follow that.", "A field E changes the refractive index n by −n³rE/2.", "The remaining notes are on the crystal's structure and ground state.", "The gap in r²SCAN is typically 20 to 30% too narrow, by our tests."], "values": {"largest_r_pm_per_V": 3.21, "largest_n3r_pm_per_V": 43.0, "largest_n3r_over_the_permittivity_along_the_field_pm_per_V": 2.84, "of_the_largest_r": {"light_polarised": "at θ = 47° from z and φ = 13° from x", "field": "at θ = 73° from z and φ = −12° from x", "electrons_part_pm_per_V": 2.86, "ions_part_pm_per_V": 0.35, "clamped_permittivity_along_the_field": 15.5, "vibrations_that_give_most": [{"frequency_cm-1": 90, "part_pm_per_V": -0.78, "kinetic_energy": "69% on Ag, 13% on Y and 12% on O"}, {"frequency_cm-1": 141, "part_pm_per_V": 0.53, "kinetic_energy": "61% on O and 35% on Y"}, {"frequency_cm-1": 249, "part_pm_per_V": 0.24, "kinetic_energy": "85% on O and 12% on Cr"}]}, "of_the_largest_n3r_over_the_permittivity": {"light_polarised": "at θ = 52° from z and φ = 13° from x", "field": "at θ = 57° from z and φ = −12° from x", "refractive_index": 2.381, "r_pm_per_V": 3.09, "electrons_part_pm_per_V": 2.88, "ions_part_pm_per_V": 0.21, "clamped_permittivity_along_the_field": 14.7, "vibrations_that_give_most": [{"frequency_cm-1": 90, "part_pm_per_V": -0.67, "kinetic_energy": "69% on Ag, 13% on Y and 12% on O"}, {"frequency_cm-1": 141, "part_pm_per_V": 0.45, "kinetic_energy": "61% on O and 35% on Y"}]}, "r_pm_per_V": {"r51": 3.08, "r13": 1.54, "r63": 0.75, "r41": 0.04}, "electrons_parts_pm_per_V": {"r51": 2.65, "r13": 2.44, "r63": -0.17, "r41": -0.19}, "ions_parts_pm_per_V": {"r51": 0.43, "r13": -0.9, "r63": 0.92, "r41": 0.23}, "refractive_indices_for_light_polarised": {"across c": 2.418, "along c": 2.323}}, "structure": {"cell": {"a": 5.024, "c": 11.407}, "sites": [["Ag", "2a", 0, 0, 0], ["Y", "2c", 0, 0.5, 0.25], ["Cr", "2b", 0, 0, 0.5], ["Cr", "2d", 0, 0.5, 0.75], ["O", "8g", 0.12, 0.2427, 0.4178], ["O", "8g", 0.1363, 0.7453, 0.8254]], "relaxed_in": "r²SCAN", "starting_structure": "a calculated one, made by putting other elements into a structure from the Materials Project or the Crystallography Open Database and relaxing it with the learned potential PET-OMat"}, "ground_state": {"method": "r²SCAN", "program": "dft", "energy_above_hull_meV_per_atom": 7, "magnetic_order": "none"}, "notes_on_the_results": {"notes": ["The electrons' response keeps r²SCAN's own gap, which is about 1.5 eV on its k-mesh, though a mesh can miss the band edges. The cell is clamped, as above its acoustic resonances, so the part that a piezoelectric strain adds is left out.", "The product n³r is largest for about the same light and field as r."]}, "run_times": {"this_property": ["r²SCAN DFPT Raman tensors and χ⁽²⁾ with their ground state (12 atoms, 5×5×5 k-mesh, further k-points of its own for the field's response): 95 s on 16 vCPUs (AMD EPYC).", "r²SCAN DFPT Γ-point phonons, permittivity and Born charges with their ground state (12 atoms, 128 k-points, further k-points of its own for the field's response): 97 s on 4 vCPUs (AMD EPYC 9R45).", "Together these used 32 vCPU-minutes."]}}